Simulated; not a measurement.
{"formula": "ZnSc2Se4", "space_group": "Fd-3m", "property": "refractive index and optical absorption", "method": {"name": "r²SCAN by independent particles, moved to HSE06's gap, without excitons, local fields, phonons or spin–orbit coupling", "program": "dft", "known_error": "In our tests on 54 crystals with direct gaps over 1.2 eV, it missed the refractive index measured below the gap by 3% on average, while Abbe numbers were about a quarter too high, and absorption near the edge was often only half the measured."}, "notes": ["The onsets share the error of HSE06's gap. In our tests on 150 semiconductors to which it gave 1 to 4 eV, HSE06 missed the measured gap by 0.3 eV on average, and was up to about 1 eV too narrow in ionic ones."], "caution": "Some of these results are doubtful; see the notes after them.", "values": {"refractive_index_at_long_wavelengths": 2.74, "electronic_permittivity": 7.51, "refractive_index_at_589_nm": 3.07, "abbe_number": null, "onset_of_direct_absorption_at_1_per_μm_eV": 2.14, "onset_above_band_gap_eV": 1.13, "onset_of_direct_absorption_at_10_per_μm_eV": 2.83, "direct_absorption_at_589_nm_per_μm": 0.92, "efficiency_of_an_ideal_solar_cell_0.5_μm_thick_by_direct_absorption_percent": 16.9}, "structure": {"origin_choice": 2, "cell": {"a": 10.999}, "sites": [["Zn", "8a", 0.125, 0.125, 0.125], ["Sc", "16d", 0.5, 0.5, 0.5], ["Se", "32e", 0.2545, 0.2545, 0.2545]], "relaxed_in": "r²SCAN", "starting_structure": "a calculated one from the Materials Project"}, "ground_state": {"method": "r²SCAN", "program": "dft", "energy_above_hull_meV_per_atom": 14, "magnetic_order": "none"}, "notes_on_the_results": {"notes": ["Every transition is moved up by 0.49 eV, which makes the least direct gap 1.01 eV, as in HSE06. That is also its band gap.", "The transition across r²SCAN's least direct gap, at Γ, is weak: its Kane energy 2|p|²/m is 0.63 eV, as a mean over polarisations. That is summed over the 3 transitions within about 0.03 eV of the lowest. The first transition at that point whose mean Kane energy is 1 eV or more lies 1.77 eV higher.", "Direct absorption that is under 1 per μm, but can still matter in a thick piece, begins at the least direct gap of 1.01 eV.", "Up to 8 eV, the mean ε₂, smoothed, has peaks of 0.32 at 1.2 eV, 12 at 3.3 eV, 10 at 5.3 eV and 7.9 at 6.6 eV.", "Light of 589 nm lies above the direct gap, so the index there is the real part of a complex one, which we haven't tested and which can change fast with the wavelength. The index rises by 0.3927 from 656 to 486 nm, for an Abbe number of 5.3, which doesn't count, since the crystal absorbs at or near those wavelengths.", "Sunlight (AM1.5G) offers 47.7 mA/cm² above the band gap of 1.01 eV, of which a film 500 nm thick on a mirror, with no reflection at its front, absorbs 26.0. With only the radiative loss of a perfect absorber with that gap, a film's efficiency would be 16.9%.", "Spin–orbit coupling, which is left out, narrows the least direct gap by 0.16 eV, and may move the onsets by as much. The absorption at 589 nm could then be much stronger.", "The remaining notes are on the crystal's structure and ground state.", "At its size, the gap in r²SCAN is typically 20 to 40% too narrow, by our tests, and can be under half the real one."]}, "run_times": {"this_property": ["HSE06 single point (14 atoms, 4×4×4 k-mesh): 31 s on 16 vCPUs (AMD EPYC).", "r²SCAN single point with independent-particle optics, 2 runs (14 atoms, 5×5×5 k-mesh): 18 s (1 k-point for the optics, 41 empty bands) and 4.4 min (82 empty bands) on 4 vCPUs (AMD EPYC).", "Together these used 27 vCPU-minutes."]}}